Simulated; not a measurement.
{"series": "Exchange of hydroxide, oxide or water for C₂H₂O₄, to give M(VI) with 2 × oxalate, at a net charge of −2", "what_changes": "the element M", "about": "These values are gathered from the members' own records, and the series may have further members that aren't given here. A pair of members is compared in the methods that have both. The methods disagree on it if two put it in opposite orders, each by more than any stated margin, and it's otherwise too close to tell if one is within that margin. Signs are counted likewise. A percentage is null where the mean size is within the margin. Agreement between methods doesn't show that they're right.", "quantities": [{"quantity": "log₁₀ K of exchange, with 12 outer waters", "methods_and_checks": ["Single points in def2-TZVPD and SMD water, with any CCSD(T) in a local approximation (DLPNO) and near its basis limit, on B3LYP-D4's structures and vibrations of the lowest forms that a learned potential proposed, at 25 °C. Any CCSD(T) has ωB97M-V's outer waters. All methods share their arrangements, which scatter by about 6 kJ/mol a solute, so small differences between members may be chance. We found too few measured constants of this sort to check it. As a rough guide, this is the check of our binding constants. Against 553 binding constants that were measured, or follow from measured constants, ωB97M-V's values with 12 outer waters were 2.5 powers of ten off on average (50% of their mean size), with a mean error of +1.8.", {"for": ["W"], "about": "The local approximation can err more for a metal's oxo ions than for other species. On seven such reactions it was within 0.04 eV of canonical CCSD(T) for four, and off by 1.0, 2.2 and 2.3 powers of ten for the rest, the last being for HMnO₄'s pKa with no outer waters, which it puts at −2.0 against the canonical −4.3 (about 50% off)."}], "members": [{"member": "Mo", "note": "[MoO₃(C₂O₄)(H₂O)]²⁻ + C₂H₂O₄ ⇌ [MoO₂(C₂O₄)₂]²⁻ + 2 H₂O.", "ωB97M-V": 3.7, "PBE0-D3(BJ)": 2.7, "r²SCAN-D4": 0.6}, {"member": "W", "note": "[WO₂(C₂O₄)(OH)₂]²⁻ + C₂H₂O₄ ⇌ [WO₂(C₂HO₄)(C₂O₄)(OH)]²⁻ + H₂O.", "ωB97M-V": 0.6, "PBE0-D3(BJ)": 0.3, "r²SCAN-D4": -1.2, "CCSD(T)": 1.5}], "agreement": {"margin": 0.5, "all methods": {"on_each_member's_sign": {"agree": 1, "disagree": 1}, "on_each_pair's_order": {"agree": 1, "disagree": 0}}, "PBE0-D3(BJ) against ωB97M-V": {"on_each_member's_sign": {"agree": 1, "disagree": 0, "too_close_to_tell": 1}, "on_each_pair's_order": {"agree": 1, "disagree": 0}, "mean_difference": -0.65, "mean_absolute_difference_as_percent_of_the_mean_size": 30.2, "mean_absolute_difference_in_changes_between_members_as_percent_of_their_mean_size": 22.6}, "r²SCAN-D4 against ωB97M-V": {"on_each_member's_sign": {"agree": 1, "disagree": 1}, "on_each_pair's_order": {"agree": 1, "disagree": 0}, "mean_difference": -2.45, "mean_absolute_difference_as_percent_of_the_mean_size": 114.0, "mean_absolute_difference_in_changes_between_members_as_percent_of_their_mean_size": 41.9}}}, {"quantity": "log₁₀ K of exchange, with no outer waters", "methods_and_checks": ["Single points in def2-TZVPD and SMD water, with any CCSD(T) in a local approximation (DLPNO) and near its basis limit, on B3LYP-D4's structures and vibrations of the lowest forms that a learned potential proposed, at 25 °C. Each species' form was chosen by ωB97M-V, allowing for outer waters, and so needn't be its lowest without them, or in another method. We found too few measured constants of this sort to check it. As a rough guide, this is the check of our binding constants. Against 553 binding constants that were measured, or follow from measured constants, ωB97M-V's values with no outer waters were 9.3 powers of ten off on average (185% of their mean size), with a mean error of +9.3.", "The local approximation can err more for a metal's oxo ions than for other species. On seven such reactions it was within 0.04 eV of canonical CCSD(T) for four, and off by 1.0, 2.2 and 2.3 powers of ten for the rest, the last being for HMnO₄'s pKa with no outer waters, which it puts at −2.0 against the canonical −4.3 (about 50% off)."], "members": [{"member": "Mo", "note": "[MoO₃(C₂O₄)]²⁻ + C₂H₂O₄ ⇌ [MoO₂(C₂O₄)₂]²⁻ + H₂O.", "ωB97M-V": 9.6, "PBE0-D3(BJ)": 8.5, "r²SCAN-D4": 9.3, "LC-ωPBE-D3(BJ)": 9.9, "CCSD(T)": 9.7}, {"member": "W", "note": "[WO₂(C₂O₄)(OH)₂]²⁻ + C₂H₂O₄ ⇌ [WO₂(C₂HO₄)(C₂O₄)(OH)]²⁻ + H₂O.", "ωB97M-V": 5.8, "PBE0-D3(BJ)": 6.3, "r²SCAN-D4": 6.3, "LC-ωPBE-D3(BJ)": 5.8, "CCSD(T)": 6.7}], "agreement": {"margin": 0.5, "all methods": {"on_each_member's_sign": {"agree": 2, "disagree": 0}, "on_each_pair's_order": {"agree": 1, "disagree": 0}}, "PBE0-D3(BJ) against ωB97M-V": {"on_each_member's_sign": {"agree": 2, "disagree": 0}, "on_each_pair's_order": {"agree": 1, "disagree": 0}, "mean_difference": -0.3, "mean_absolute_difference_as_percent_of_the_mean_size": 10.4, "mean_absolute_difference_in_changes_between_members_as_percent_of_their_mean_size": 42.1}, "r²SCAN-D4 against ωB97M-V": {"on_each_member's_sign": {"agree": 2, "disagree": 0}, "on_each_pair's_order": {"agree": 1, "disagree": 0}, "mean_difference": 0.1, "mean_absolute_difference_as_percent_of_the_mean_size": 5.2, "mean_absolute_difference_in_changes_between_members_as_percent_of_their_mean_size": 21.1}, "LC-ωPBE-D3(BJ) against ωB97M-V": {"on_each_member's_sign": {"agree": 2, "disagree": 0}, "on_each_pair's_order": {"agree": 1, "disagree": 0}, "mean_difference": 0.15, "mean_absolute_difference_as_percent_of_the_mean_size": 1.9, "mean_absolute_difference_in_changes_between_members_as_percent_of_their_mean_size": 7.9}, "CCSD(T) against ωB97M-V": {"on_each_member's_sign": {"agree": 2, "disagree": 0}, "on_each_pair's_order": {"agree": 1, "disagree": 0}, "mean_difference": 0.5, "mean_absolute_difference_as_percent_of_the_mean_size": 6.5, "mean_absolute_difference_in_changes_between_members_as_percent_of_their_mean_size": 21.1}}}, {"quantity": "the product's shortest bond from the centre to that ligand, in Å", "methods_and_checks": ["B3LYP-D4 in C-PCM water, with no outer waters. Each species' form was chosen by ωB97M-V, allowing for outer waters, and so needn't be its lowest without them, or in another method."], "members": [{"member": "Mo", "note": "In [MoO₂(C₂O₄)₂]²⁻.", "B3LYP-D4": 2.024}, {"member": "W", "note": "In [WO₂(C₂HO₄)(C₂O₄)(OH)]²⁻.", "B3LYP-D4": 2.08}]}]}